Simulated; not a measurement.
{"molecule": "Ir(C5Me5)(CO)2", "what": "The cross section and rate for the ionisation of dicarbonyl(pentamethylcyclopentadienyl)iridium by electrons, with its polarisability, in the gas", "formula": "C12H15IrO2", "ligands": {"C5Me5": "pentamethylcyclopentadienyl", "CO": "carbonyl"}, "about": "Each species is calculated as one molecule in vacuum, in its lowest form found. Molecules are chosen to fill series, and some have never been made.", "series": ["The ions of Ir(CO)2X, in the gas", "The ions of Ir(C5Me5)(CO)ₙ, in the gas"], "method": {"structure": "The lowest form found of the neutral, a singlet, from starts that the learned potential OrbMol-v2 proposed. It was relaxed in ωB97X-D3(BJ), in PySCF.", "cross_section": "The binary-encounter-Bethe (BEB) model of Kim and Rudd (Phys. Rev. A 50, 3954), a formula with no fitted constant, on the binding and kinetic energies of Hartree–Fock orbitals from PySCF 2.15.1. Those are in def2-TZVP. The level with the largest share (99%) of the orbital that ωB97X-D3(BJ)'s ion lacks is moved to ωB97M-V's vertical ionisation energy, as is any that lies above that, and the others keep Hartree–Fock's energies, which are often too deep. The rates depend strongly on those levels, so they're rougher than the peak. It's the total over all the ions that a collision gives, but leaves out excitation followed by autoionisation. Orbitals of like energies are listed together. Atoms beyond Ne have that basis uncontracted, and SBKJC core potentials, after Huo and Kim (Chem. Phys. Lett. 319, 576). Ionisation from those cores is left out.", "on_G₀W₀'s_levels": "The same sum, on ωB97X-D3(BJ)'s orbitals in that basis, with their binding energies from PySCF's G₀W₀ (density-fitted, by analytic continuation), and with no level moved. Each estimates a band of the photoelectron spectrum, without spin–orbit coupling, though beyond about 20 eV a real band often breaks up into satellites. Levels that DFT puts deeper than 40 eV only keep DFT's energies, and are marked so. A level's make-up is Löwdin's, in the free atoms' orbitals.", "dipole_and_polarisability": "ωB97M-V without its VV10 term, in PySCF, with all electrons in x2c-TZVPPall and diffuse functions. The polarisability is the electronic part alone, from the dipole in small static fields."}, "checks_against_measurements": ["On 1 measured peak cross section of a transition metal's compound, BEB on Hartree–Fock's levels is off by 0.30 Å² (2.0%), but that is too few to judge. BEB on G₀W₀'s levels is off by 9.7%.", "The rates, and the cross sections away from the peak, aren't checked.", "On 23 measured first photoelectron bands of transition metals' compounds (mostly closed shells), G₀W₀ is off by a mean of 0.25 eV (2.6%) and at most 0.7 eV, which passes the limit of 5% that was set beforehand. Their deeper levels aren't checked.", "On 16 measured polarisabilities (of hydrides, halides, three metallocenes and OsO4), ωB97M-V is off by a mean of 0.31 Å³ (3.6%), which passes the limit of 6% that was set beforehand, as do its trends. It had no case like this one, so this counts as unchecked."], "vertical_ionisation_energy_eV": {"ωB97M-V": 6.9, "PBE0-D3(BJ)": 6.84, "r²SCAN-D4": 6.77, "B2GP-PLYP-D3(BJ)": 6.92}, "Hartree–Fock_orbitals_[binding_eV,kinetic_eV,electrons]": [[7.1, 37.8, 2, "moved to the ionisation energy"], [9.5, 35.2, 2], [9.7, 51.1, 2], [10.7, 55.1, 2], [11.2, 46.3, 2], [11.3, 54.0, 2], [13.4, 35.3, 4], [13.4, 38.0, 2], [14.3, 38.9, 2], [14.6, 29.1, 2], [14.8, 37.5, 2], [15.3, 27.6, 8], [15.9, 33.9, 2], [16.0, 25.6, 2], [16.3, 37.7, 4], [16.4, 30.6, 2], [16.7, 35.6, 2], [16.8, 51.7, 4], [17.0, 41.2, 2], [17.6, 34.1, 2], [17.8, 53.8, 2], [18.7, 49.3, 2], [19.5, 35.3, 4], [21.2, 67.0, 2], [21.8, 58.4, 2], [23.6, 40.0, 4], [26.6, 35.7, 6], [28.9, 37.7, 4], [32.9, 37.5, 2], [40.0, 76.8, 4], [66.6, 59.9, 6], [114.1, 45.7, 2], [306.6, 435.9, 24], [561.0, 794.4, 4]], "BEB_cross_section_Å²": {"8 eV": 0.315, "10 eV": 0.972, "12 eV": 2.17, "15 eV": 4.47, "20 eV": 10.8, "30 eV": 21.3, "50 eV": 30.7, "70 eV": 33.1, "100 eV": 32.7, "200 eV": 26.6, "500 eV": 15.9, "1000 eV": 9.7}, "its_peak": {"eV": 80, "Å²": 33.3}, "BEB_rate_coefficient_for_Maxwellian_electrons_m³_per_s": {"kT = 2 eV": {"value": 1.3e-15, "with_the_methods'_highest_and_lowest_ionisation_energies": [1.3e-15, 1.4e-15]}, "kT = 3 eV": {"value": 7.8e-15, "with_the_methods'_highest_and_lowest_ionisation_energies": [7.8e-15, 8.1e-15]}, "kT = 5 eV": {"value": 4.3e-14, "with_the_methods'_highest_and_lowest_ionisation_energies": [4.3e-14, 4.4e-14]}, "kT = 10 eV": {"value": 2.2e-13, "with_the_methods'_highest_and_lowest_ionisation_energies": [2.2e-13, 2.2e-13]}}, "on_G₀W₀'s_levels": {"G₀W₀_levels_[binding_eV,kinetic_eV,electrons,make-up]": [[6.9, 42.0, 2, "60% C 2p"], [8.0, 50.3, 2, "76% Ir 5d"], [8.9, 55.2, 2, "77% Ir 5d"], [9.1, 38.0, 2, "69% C 2p"], [9.7, 55.8, 2, "64% Ir 5d, 22% O 2p"], [10.0, 46.8, 2, "43% Ir 5d, 41% C 2p"], [12.1, 38.5, 4, "78% C 2p"], [12.2, 33.2, 2, "65% C 2p, 22% H 1s"], [13.0, 40.2, 2, "82% C 2p"], [13.3, 38.7, 2, "79% C 2p"], [13.6, 29.9, 2, "60% C 2p, 38% H 1s"], [14.2, 28.3, 8, "62% C 2p, 34% H 1s"], [14.6, 43.4, 2, "42% C 2p, 39% O 2p"], [14.8, 26.8, 2, "65% C 2p, 28% H 1s"], [14.8, 47.7, 4, "50% O 2p, 38% C 2p"], [14.9, 42.0, 4, "46% C 2p, 30% O 2p"], [15.0, 32.9, 4, "62% C 2p, 22% H 1s"], [15.3, 45.0, 2, "45% C 2p, 40% O 2p"], [15.5, 57.4, 2, "35% O 2p, 24% Ir 5d"], [15.8, 34.2, 2, "64% C 2p"], [16.2, 46.3, 2, "42% C 2p, 31% O 2p"], [17.3, 35.1, 4, "68% C 2p"], [18.1, 64.8, 2, "35% O 2p, 28% C 2s"], [18.5, 53.8, 2, "32% C 2s, 21% O 2p"], [20.5, 41.1, 4, "40% C 2s, 32% C 2p"], [23.1, 34.2, 2, "40% C 2s, 31% C 2p"], [23.3, 37.8, 4, "53% C 2s, 28% H 1s"], [24.7, 38.4, 4, "60% C 2s, 24% C 2p"], [27.5, 38.0, 2, "67% C 2s, 24% C 2p"], [33.6, 78.0, 4, "57% O 2s"], [59.4, 60.6, 4, "98% Ir 5p", "DFT's"], [60.3, 60.1, 2, "97% Ir 5p", "DFT's"], [102.9, 46.7, 2, "95% Ir 5s", "DFT's"], [280.5, 435.4, 24, "99% C 1s", "DFT's"], [524.3, 793.7, 4, "100% O 1s", "DFT's"]], "BEB_cross_section_Å²": {"8 eV": 0.298, "10 eV": 1.45, "12 eV": 3.17, "15 eV": 6.59, "20 eV": 15.0, "30 eV": 27.2, "50 eV": 37.2, "70 eV": 39.4, "100 eV": 38.4, "200 eV": 30.7, "500 eV": 18.2, "1000 eV": 11.0}, "its_peak": {"eV": 75, "Å²": 39.4}, "BEB_rate_coefficient_for_Maxwellian_electrons_m³_per_s": {"kT = 2 eV": 1.9e-15, "kT = 3 eV": 1.1e-14, "kT = 5 eV": 5.9e-14, "kT = 10 eV": 2.8e-13}, "agreement": "Its first level, at 6.88 eV, is within 1% of ωB97M-V's vertical ionisation energy without its spin–orbit shift. Its peak is 18% above that on Hartree–Fock's levels, and its rate at kT = 3 eV is 42% above theirs."}, "in_ωB97M-V": {"dipole_moment_D": 4.7, "mean_polarisability_Å³": 26.5}, "atoms_in_ωB97X-D3(BJ)_Å": "Ir 0.000 0.000 0.000; C 1.142 -2.634 -1.814; C 0.567 -2.145 -0.517; C 1.296 -1.762 0.642; C 2.788 -1.769 0.803; C 0.334 -1.427 1.678; C 0.681 -1.055 3.091; C -0.989 -1.672 1.176; C -2.268 -1.603 1.958; C -0.848 -2.050 -0.202; C -1.967 -2.451 -1.121; H 0.501 -2.362 -2.664; H 2.137 -2.204 -1.996; H 1.241 -3.733 -1.805; H 3.131 -2.740 1.198; H 3.293 -1.594 -0.157; H 3.118 -0.987 1.500; H 0.824 -1.959 3.705; H 1.610 -0.469 3.135; H -0.115 -0.454 3.552; H -3.115 -1.331 1.313; H -2.495 -2.577 2.424; H -2.206 -0.852 2.757; H -2.897 -1.921 -0.870; H -2.161 -3.534 -1.046; H -1.726 -2.224 -2.169; C -0.709 0.894 -1.469; O -1.166 1.414 -2.390; C 0.635 1.610 0.681; O 1.038 2.590 1.133", "run_times": ["ωB97X-D3(BJ) relaxations of a neutral species, with its vibrations, and its single points in four functionals and with spin–orbit coupling, and its ions at that structure, its Hartree–Fock orbitals and its dipole in small fields, in PySCF (30 atoms): 3,288 s on 16 vCPUs (Intel Xeon).", "ωB97X-D3(BJ) single points of a neutral and its cation, with the neutral's Hartree–Fock orbitals and G0W0 levels, in PySCF (30 atoms): 923 s on 32 vCPUs (AMD EPYC)."]}